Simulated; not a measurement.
{"material": "amorphous SiO₂/largely crystalline HfO₂ with an oxide layer of 50% La and 50% Nb", "family": "dipole layers between amorphous silica and largely crystalline hafnia", "design": {"dopant": "La", "codopant": "Nb", "share": 50}, "added_cations_1e14_per_cm2": {"La": 3.63, "Nb": 3.63}, "method": "Learned potentials made this structure. NEP89 quenched the two films, and PET-MAD relaxed them, and then, with every mass set to 25 u, melted the middle of the stack at 5000 K, held it at 3200 K for 4.5 ps, cooled it to 1400 K in 9 ps and then to 100 K, and relaxed it. r²SCAN at 500 eV (PAW, Γ point, dipole correction) then relaxed it for up to 12 steps, towards 0.12 eV/Å. Atoms tagged 0 stayed where the potentials put them, and those tagged 2 moved as one body. The undoped stacks' and crystalline oxides' values were calculated beforehand in the DFT code, with the same PAW files. A threshold shift is the vacuum step of a blank, which is the same stack with a layer of HfO₂, less this stack's.", "check_against_measurements": "This method missed its check: for six elements, differences between mean shifts were 0.32 V off, where 0.25 was allowed and predicting no change gives 0.44. That supports a large change's direction, and not its size. The other quantities are unchecked. No measured shift was compared for Nb.", "limits": "There is no silicon channel, gate metal or fixed charge, and the layer was put at the interface by hand. The potentials have no explicit long-range electrostatics. PET-MAD's energies favour large dipoles more than r²SCAN's do, so it probably exaggerates differences between layers. The slab's free faces can set its gap. The melt's height is fixed by an assumed volume for each oxide, which the added thickness mostly repeats.", "note": "This is one small glass. Its step scatters from glass to glass by 0.6 to 1.2 V, depending on the layer, so only the mean of many is a prediction. A state's shares are as the DFT code divides it among the atoms, and another division would give other shares.", "zero_of_the_shifts": "The blank only adds HfO₂ to HfO₂, which should shift nothing, yet its vacuum step lies 0.26 ± 0.05 V from that of the stack with no layer, for an unknown cause. So the zero of these shifts is unsure by about that much, and those from the blank were mostly more negative than the measured ones.", "threshold_shift_of_all_cells_V": {"mean": -0.347, "standard_error": 0.067, "cells": 127, "mean_from_the_stack_with_no_layer": -0.077}, "r2SCAN": {"vacuum_step_hafnia_less_silica_eV": -1.801, "slab_gap_eV": 3.03, "highest_filled_state_shares": {"O": 0.94, "Si": 0.04, "Hf": 0.0, "Nb": 0.0, "La": 0.01}, "lowest_empty_state_shares": {"O": 0.32, "Si": 0.0, "Hf": 0.03, "Nb": 0.61, "La": 0.03}, "threshold_shift_V": 0.746, "largest_force_left_eV_per_angstrom": 0.646, "dopants": {"La": {"effective_coordination_number": 5.78, "oxygen_bond_angstrom": 2.442, "share_of_its_oxygens_on_Si": 0.48, "share_of_its_oxygens_on_Hf": 0.48}, "Nb": {"effective_coordination_number": 4.2, "oxygen_bond_angstrom": 1.92, "share_of_its_oxygens_on_Si": 0.28, "share_of_its_oxygens_on_Hf": 0.5}}, "Si_O_Si_bridges": 40, "oxygens_on_one_Si": 16, "O_O_bonds": 0}, "structure_from_the_learned_potentials": {"cell_angstrom": [10.5, 10.5, 29.0], "elements": "O Si O O O Si Si Si Si O O Si O O Si O O Si O O O Si O O O O O Si Si Si O O O O O Si O Si O Si O O O Si Si O O O Si Si O O Si O Si O O O O O O Si O O Si O O O O O O Si Hf O O Hf O Hf O Hf O O Hf O Hf O O O O O Hf Hf Hf O O Hf O O O Hf O Hf O Hf O O O O Hf Hf Hf Hf O Hf O O O Hf O O O O O Hf O Hf O O O O Hf O O O O Hf O O O O O Hf O O O O O Nb O O La O La O O O Nb La O O O O O La Nb Nb O O", "tags": "000101101000011110101101111000110100010111000001100111101000011001010111222211211122221111112221221122221111221112222112212122111112211121222211111111111111111111111111", "positions_angstrom": [[9.705, 2.914, 5.096], [5.353, 4.503, 6.507], [2.316, 9.972, 5.621], [6.175, 3.696, 10.429], [0.91, 6.389, 7.436], [8.77, 6.104, 12.048], [5.405, 1.343, 16.905], [0.956, 6.766, 5.837], [1.379, 3.994, 17.028], [6.154, 0.969, 7.702], [7.594, 1.298, 5.534], [10.492, 2.656, 8.246], [0.578, 3.699, 7.151], [5.221, 10.045, 9.852], [4.929, 2.724, 10.88], [1.693, 7.257, 9.887], [1.796, 10.094, 10.172], [9.18, 1.547, 5.872], [4.46, 1.903, 9.561], [6.654, 5.392, 6.127], [1.118, 3.343, 11.418], [2.411, 7.182, 11.363], [1.204, 1.643, 8.624], [1.54, 8.278, 12.263], [7.533, 8.642, 9.967], [7.905, 10.467, 11.886], [9.353, 4.564, 12.042], [7.882, 5.614, 7.133], [3.874, 9.891, 6.157], [2.011, 6.292, 8.622], [0.118, 3.568, 16.087], [6.318, 6.287, 9.728], [5.508, 2.968, 5.99], [3.686, 3.714, 11.343], [10.183, 0.298, 5.523], [0.75, 9.684, 6.086], [4.953, 0.424, 5.454], [7.699, 7.193, 9.435], [9.308, 1.839, 7.471], [2.27, 4.377, 10.939], [9.798, 0.208, 9.753], [4.953, 5.904, 14.451], [0.666, 5.363, 5.014], [6.073, 1.426, 6.137], [3.725, 6.947, 6.32], [9.153, 5.271, 6.288], [5.13, 4.514, 8.128], [2.167, 4.822, 9.371], [10.013, 3.385, 11.159], [10.303, 4.247, 5.829], [4.221, 5.457, 5.862], [9.872, 3.396, 9.549], [0.774, 0.12, 9.028], [0.048, 10.205, 12.149], [6.305, 4.739, 9.218], [3.804, 10.355, 7.721], [9.374, 2.002, 11.724], [2.442, 7.147, 5.384], [4.506, 8.368, 6.082], [0.769, 9.697, 7.719], [0.193, 8.203, 5.62], [9.296, 0.416, 11.278], [6.91, 0.792, 16.441], [7.91, 7.113, 7.783], [4.909, 0.551, 8.671], [2.111, 5.672, 11.92], [7.689, 4.542, 8.354], [5.36, 2.125, 12.326], [3.37, 6.848, 7.916], [3.928, 7.558, 11.414], [8.765, 6.423, 10.447], [1.625, 9.837, 11.742], [1.072, 6.543, 23.547], [1.063, 2.541, 21.979], [1.072, 5.066, 22.163], [4.57, 1.289, 23.56], [8.645, 9.438, 14.462], [1.091, 9.812, 16.753], [2.821, 5.392, 23.98], [1.101, 1.616, 19.778], [2.485, 2.04, 14.04], [9.664, 10.089, 16.879], [6.319, 3.952, 22.453], [6.322, 0.141, 23.986], [1.068, 1.286, 23.559], [8.068, 10.32, 22.165], [1.196, 10.349, 18.869], [1.221, 5.459, 17.718], [2.46, 6.571, 19.939], [9.093, 2.128, 14.787], [6.422, 4.825, 18.433], [4.438, 2.882, 19.806], [8.07, 6.542, 23.55], [4.566, 7.79, 21.972], [1.07, 10.321, 22.158], [7.888, 9.477, 16.468], [2.818, 2.583, 23.934], [8.065, 2.542, 21.974], [1.577, 1.276, 16.571], [1.155, 8.356, 19.74], [6.322, 7.832, 23.927], [8.069, 1.291, 23.558], [4.571, 10.317, 22.171], [2.82, 3.95, 22.458], [9.911, 3.952, 20.377], [5.219, 10.095, 13.765], [8.545, 5.25, 15.289], [3.012, 9.424, 15.535], [6.319, 9.204, 22.455], [9.819, 9.207, 22.444], [4.706, 10.089, 19.546], [0.728, 1.849, 14.961], [5.254, 2.722, 17.812], [4.57, 6.537, 23.555], [2.813, 7.835, 23.925], [9.812, 2.586, 23.936], [8.065, 7.792, 21.965], [0.966, 5.064, 19.728], [1.249, 3.134, 18.445], [9.821, 5.397, 23.977], [4.569, 5.066, 22.164], [6.382, 3.698, 20.281], [9.82, 7.837, 23.915], [4.542, 6.937, 20.022], [4.566, 2.538, 21.974], [2.818, 9.203, 22.45], [6.207, 1.142, 19.829], [2.702, 3.813, 20.401], [9.633, 1.336, 19.797], [6.15, 8.892, 20.369], [8.322, 7.698, 19.823], [9.821, 0.142, 23.975], [6.32, 5.391, 23.978], [9.783, 9.05, 20.375], [4.455, 8.005, 18.436], [7.92, 2.225, 19.873], [2.815, 0.14, 23.978], [4.5, 5.089, 18.926], [8.069, 5.069, 22.162], [1.072, 7.791, 21.961], [6.317, 2.583, 23.929], [9.818, 3.954, 22.459], [2.722, 4.171, 16.131], [6.352, 5.582, 16.662], [1.61, 8.128, 17.79], [7.978, 3.398, 17.9], [3.028, 9.091, 20.386], [8.37, 3.538, 15.899], [0.497, 7.972, 15.343], [7.367, 6.193, 12.907], [7.075, 1.217, 13.686], [9.697, 7.181, 12.848], [4.152, 3.682, 14.271], [6.823, 7.954, 15.371], [6.743, 3.333, 15.004], [0.712, 10.385, 14.586], [10.243, 8.699, 13.907], [3.164, 6.772, 16.932], [6.707, 6.343, 19.683], [3.337, 1.244, 19.808], [10.141, 6.679, 19.637], [7.858, 8.393, 18.072], [2.833, 10.466, 12.553], [5.846, 8.802, 11.47], [3.578, 0.186, 14.339], [6.734, 6.232, 14.844], [4.635, 1.576, 15.45], [4.748, 0.082, 17.643]]}, "structure_after_r2SCAN": {"cell_angstrom": [10.5, 10.5, 29.0], "elements": "O Si O O O Si Si Si Si O O Si O O Si O O Si O O O Si O O O O O Si Si Si O O O O O Si O Si O Si O O O Si Si O O O Si Si O O Si O Si O O O O O O Si O O Si O O O O O O Si Hf O O Hf O Hf O Hf O O Hf O Hf O O O O O Hf Hf Hf O O Hf O O O Hf O Hf O Hf O O O O Hf Hf Hf Hf O Hf O O O Hf O O O O O Hf O Hf O O O O Hf O O O O Hf O O O O O Hf O O O O O Nb O O La O La O O O Nb La O O O O O La Nb Nb O O", "tags": "000101101000011110101101111000110100010111000001100111101000011001010111222211211122221111112221221122221111221112222112212122111112211121222211111111111111111111111111", "positions_angstrom": [[9.705, 2.914, 5.096], [5.353, 4.503, 6.507], [2.316, 9.972, 5.621], [6.194, 3.672, 10.398], [0.91, 6.389, 7.436], [8.882, 6.077, 11.92], [5.788, 1.187, 16.641], [0.956, 6.766, 5.837], [1.855, 3.72, 16.828], [6.154, 0.969, 7.702], [7.594, 1.298, 5.534], [10.492, 2.656, 8.246], [0.578, 3.699, 7.151], [5.227, 10.058, 9.852], [4.959, 2.694, 10.827], [1.667, 7.249, 9.879], [1.877, 10.089, 10.134], [9.18, 1.547, 5.872], [4.433, 1.903, 9.524], [6.654, 5.392, 6.127], [1.181, 3.27, 11.34], [2.415, 7.134, 11.326], [1.204, 1.643, 8.624], [1.621, 8.297, 12.214], [7.531, 8.616, 9.978], [7.992, 10.41, 11.792], [9.456, 4.56, 11.95], [7.882, 5.614, 7.133], [3.874, 9.891, 6.157], [2.011, 6.292, 8.622], [0.57, 3.252, 15.959], [6.351, 6.267, 9.752], [5.508, 2.968, 5.99], [3.734, 3.702, 11.332], [10.183, 0.298, 5.523], [0.75, 9.684, 6.086], [4.953, 0.424, 5.454], [7.718, 7.185, 9.419], [9.308, 1.839, 7.471], [2.305, 4.35, 10.917], [9.839, 0.161, 9.708], [5.376, 5.789, 14.816], [0.666, 5.363, 5.014], [6.073, 1.426, 6.137], [3.725, 6.947, 6.32], [9.153, 5.271, 6.288], [5.13, 4.514, 8.128], [2.206, 4.823, 9.36], [10.075, 3.354, 11.104], [10.303, 4.247, 5.829], [4.221, 5.457, 5.862], [9.887, 3.436, 9.512], [0.824, 0.112, 9.02], [0.199, 10.308, 12.102], [6.312, 4.736, 9.209], [3.804, 10.355, 7.721], [9.381, 1.998, 11.632], [2.442, 7.147, 5.384], [4.506, 8.368, 6.082], [0.769, 9.697, 7.719], [0.193, 8.203, 5.62], [9.382, 0.405, 11.228], [7.293, 0.594, 16.203], [7.91, 7.113, 7.783], [4.909, 0.551, 8.671], [2.093, 5.635, 11.904], [7.689, 4.542, 8.354], [5.434, 2.063, 12.24], [3.37, 6.848, 7.916], [3.95, 7.414, 11.381], [8.852, 6.416, 10.339], [1.779, 9.884, 11.725], [1.683, 6.299, 23.293], [1.674, 2.297, 21.725], [1.682, 4.822, 21.909], [5.18, 1.045, 23.305], [8.939, 9.573, 14.169], [1.56, 9.47, 16.526], [3.432, 5.149, 23.725], [1.66, 1.339, 19.537], [2.566, 1.934, 13.925], [10.249, 10.441, 16.421], [6.93, 3.709, 22.199], [6.932, -0.103, 23.732], [1.679, 1.042, 23.305], [8.678, 10.076, 21.911], [1.742, 10.081, 18.59], [1.649, 5.159, 17.536], [3.077, 6.36, 19.642], [9.376, 2.037, 14.533], [7.031, 4.594, 18.259], [4.992, 2.614, 19.552], [8.681, 6.298, 23.296], [5.177, 7.546, 21.718], [1.68, 10.077, 21.904], [8.536, 9.47, 16.238], [3.429, 2.339, 23.68], [8.676, 2.299, 21.72], [2.313, 0.806, 16.158], [1.757, 8.104, 19.5], [6.933, 7.588, 23.673], [8.68, 1.047, 23.304], [5.182, 10.074, 21.916], [3.43, 3.707, 22.204], [10.554, 3.69, 20.129], [5.341, 9.936, 13.713], [9.036, 5.017, 14.687], [3.306, 8.954, 15.36], [6.93, 8.96, 22.201], [10.43, 8.963, 22.19], [5.256, 9.871, 19.265], [0.9, 1.488, 14.895], [5.714, 2.55, 17.574], [5.181, 6.293, 23.3], [3.424, 7.591, 23.67], [10.423, 2.343, 23.681], [8.676, 7.548, 21.71], [1.569, 4.851, 19.523], [1.914, 2.766, 18.171], [10.432, 5.154, 23.723], [5.18, 4.822, 21.91], [6.937, 3.464, 20.048], [10.431, 7.594, 23.66], [5.196, 6.785, 19.741], [5.177, 2.295, 21.72], [3.429, 8.96, 22.196], [6.731, 0.92, 19.534], [3.337, 3.635, 20.138], [10.195, 1.076, 19.558], [6.716, 8.645, 20.101], [8.956, 7.512, 19.559], [10.432, -0.101, 23.721], [6.931, 5.147, 23.724], [10.408, 8.837, 20.148], [5.05, 7.868, 18.173], [8.494, 1.977, 19.578], [3.426, -0.103, 23.724], [5.118, 5.019, 18.558], [8.68, 4.826, 21.908], [1.683, 7.548, 21.707], [6.928, 2.34, 23.674], [10.429, 3.711, 22.204], [3.174, 4.026, 15.945], [7.497, 5.278, 16.516], [2.037, 7.797, 17.551], [8.493, 3.102, 17.745], [3.625, 8.852, 20.135], [8.725, 3.491, 15.603], [0.313, 7.965, 15.39], [7.474, 6.164, 12.774], [7.205, 1.088, 13.596], [9.83, 7.129, 12.718], [4.371, 3.509, 14.04], [7.475, 7.797, 15.332], [7.045, 3.255, 14.82], [1.278, 10.048, 14.286], [10.463, 8.606, 13.736], [3.736, 6.49, 16.74], [7.361, 6.153, 19.418], [3.878, 0.993, 19.636], [10.736, 6.456, 19.455], [8.673, 8.419, 17.867], [3.12, 10.397, 12.414], [5.81, 8.749, 11.442], [3.67, -0.012, 14.328], [7.2, 6.124, 14.744], [4.988, 1.46, 15.222], [5.114, -0.052, 17.398]]}, "run_times": ["melt and quench of 2 cells with the learned potential PET-MAD, 64 runs (168 atoms): 2,417 to 5,120 s each on 4 vCPUs (AMD EPYC, Intel Xeon).", "r²SCAN relaxation, 127 runs (168 atoms): 125 to 1,059 s each on 16 vCPUs (AMD EPYC, Intel Xeon).", "HSE06 single point, 4 runs (168 atoms): 414 to 1,059 s each on 16 vCPUs (AMD EPYC, Intel Xeon)."]}